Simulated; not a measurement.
{"material": "amorphous SiO₂/largely crystalline HfO₂ with an oxide layer of 50% La and 50% Na", "family": "dipole layers between amorphous silica and largely crystalline hafnia", "design": {"dopant": "Na", "codopant": "La", "share": 50}, "added_cations_1e14_per_cm2": {"La": 3.63, "Na": 3.63}, "method": "Learned potentials made this structure. NEP89 quenched the two films, and PET-MAD relaxed them, and then, with every mass set to 25 u, melted the middle of the stack at 5000 K, held it at 3200 K for 4.5 ps, cooled it to 1400 K in 9 ps and then to 100 K, and relaxed it. r²SCAN at 500 eV (PAW, Γ point, dipole correction) then relaxed it for up to 12 steps, towards 0.12 eV/Å. Atoms tagged 0 stayed where the potentials put them, and those tagged 2 moved as one body. The undoped stacks' and crystalline oxides' values were calculated beforehand in the DFT code, with the same PAW files. A threshold shift is the vacuum step of a blank, which is the same stack with a layer of HfO₂, less this stack's.", "check_against_measurements": "This method missed its check: for six elements, differences between mean shifts were 0.32 V off, where 0.25 was allowed and predicting no change gives 0.44. That supports a large change's direction, and not its size. The other quantities are unchecked. No measured shift was compared for Na.", "limits": "There is no silicon channel, gate metal or fixed charge, and the layer was put at the interface by hand. The potentials have no explicit long-range electrostatics. PET-MAD's energies favour large dipoles more than r²SCAN's do, so it probably exaggerates differences between layers. The slab's free faces can set its gap. The melt's height is fixed by an assumed volume for each oxide, which the added thickness mostly repeats.", "note": "This is one small glass. Its step scatters from glass to glass by 0.6 to 1.2 V, depending on the layer, so only the mean of many is a prediction. A state's shares are as the DFT code divides it among the atoms, and another division would give other shares.", "zero_of_the_shifts": "The blank only adds HfO₂ to HfO₂, which should shift nothing, yet its vacuum step lies 0.26 ± 0.05 V from that of the stack with no layer, for an unknown cause. So the zero of these shifts is unsure by about that much, and those from the blank were mostly more negative than the measured ones.", "threshold_shift_of_all_cells_V": {"mean": -1.167, "standard_error": 0.083, "cells": 125, "mean_from_the_stack_with_no_layer": -0.897}, "r2SCAN": {"vacuum_step_hafnia_less_silica_eV": 0.051, "slab_gap_eV": 3.43, "highest_filled_state_shares": {"Si": 0.0, "O": 0.93, "Hf": 0.07, "La": 0.0, "Na": 0.0}, "lowest_empty_state_shares": {"Si": 0.14, "O": 0.48, "Hf": 0.01, "La": 0.31, "Na": 0.07}, "threshold_shift_V": -1.903, "largest_force_left_eV_per_angstrom": 0.171, "dopants": {"La": {"effective_coordination_number": 4.38, "oxygen_bond_angstrom": 2.393, "share_of_its_oxygens_on_Si": 0.44, "share_of_its_oxygens_on_Hf": 0.72}, "Na": {"effective_coordination_number": 4.65, "oxygen_bond_angstrom": 2.4, "share_of_its_oxygens_on_Si": 0.68, "share_of_its_oxygens_on_Hf": 0.53}}, "Si_O_Si_bridges": 41, "oxygens_on_one_Si": 14, "O_O_bonds": 0}, "structure_from_the_learned_potentials": {"cell_angstrom": [10.5, 10.5, 29.0], "elements": "Si Si Si O O O O O Si O O O O O O O O O Si O Si O O O Si O O O O O Si O Si O O Si Si O Si Si Si O O O Si O O O Si O O Si O Si Si O O O O O O O O Si O O O Si Si O Si Si Hf O O Hf Hf O Hf O O O O O O Hf O Hf O Hf Hf O O Hf Hf O O O O Hf O O Hf O O O O Hf Hf Hf O Hf O O O O O Hf O O O O O Hf O Hf Hf O Hf O O O Hf O Hf O O O O O Hf O O O La O O La O Na Na O La Na La Na O O O O", "tags": "1010001100100101101101001010101101011000111101100110110100011001010110001221222122211212222212121222111211211122111121211121212211112222212111211111111111111111", "positions_angstrom": [[6.0, 7.38, 11.206], [5.356, 6.507, 5.944], [5.284, 1.852, 9.344], [4.18, 5.397, 5.783], [1.628, 4.806, 5.711], [1.114, 8.47, 7.878], [5.14, 3.055, 10.335], [5.187, 4.635, 12.674], [8.049, 5.33, 6.156], [6.78, 2.412, 8.608], [2.68, 9.774, 11.758], [6.089, 2.103, 6.092], [2.906, 4.525, 8.007], [3.775, 1.492, 12.449], [0.042, 10.028, 6.079], [8.896, 2.449, 12.738], [4.653, 7.123, 12.044], [6.75, 5.894, 5.35], [2.821, 5.611, 9.243], [6.934, 6.109, 10.936], [1.043, 8.726, 6.286], [5.603, 8.11, 9.776], [2.514, 9.02, 5.726], [9.442, 9.755, 8.412], [0.747, 1.777, 9.581], [4.476, 9.098, 7.63], [0.757, 8.026, 12.697], [7.927, 3.803, 6.664], [0.256, 0.198, 12.591], [8.487, 1.21, 6.861], [0.282, 4.701, 10.416], [2.19, 1.201, 10.117], [0.017, 8.71, 9.036], [10.46, 4.95, 11.936], [3.513, 2.834, 6.07], [3.364, 0.624, 11.124], [9.482, 1.123, 12.039], [0.571, 7.324, 5.625], [4.574, 1.642, 6.443], [4.758, 7.742, 8.464], [4.743, 1.02, 13.682], [9.935, 1.396, 10.466], [4.813, 0.524, 10.29], [5.905, 0.002, 13.161], [0.358, 5.767, 6.064], [0.91, 3.36, 9.799], [0.584, 9.267, 10.395], [5.62, 6.753, 7.526], [9.351, 6.058, 8.59], [1.341, 5.835, 9.892], [9.264, 4.886, 9.699], [4.083, 9.208, 6.049], [3.745, 5.249, 10.509], [8.046, 0.607, 17.118], [9.804, 0.37, 7.283], [9.558, 7.444, 9.405], [4.896, 7.964, 5.324], [0.142, 5.61, 7.685], [4.504, 1.344, 8.048], [8.207, 0.088, 11.884], [8.017, 2.213, 17.44], [0.369, 1.413, 7.988], [4.37, 0.25, 5.625], [4.021, 5.598, 12.099], [9.456, 5.36, 5.329], [10.024, 9.118, 19.894], [3.315, 7.041, 8.63], [1.082, 9.412, 11.955], [7.302, 9.698, 12.966], [8.207, 6.273, 7.476], [3.06, 4.377, 6.384], [7.349, 2.369, 7.072], [4.859, 3.102, 19.764], [9.925, 5.172, 23.619], [6.428, 7.979, 23.675], [1.148, 7.891, 19.392], [1.178, 9.13, 23.244], [9.927, 10.422, 23.62], [8.175, 3.88, 23.248], [9.146, 6.236, 13.953], [1.177, 7.66, 21.853], [1.175, 5.136, 21.661], [2.925, 5.173, 23.615], [0.981, 6.776, 15.387], [8.127, 9.124, 14.175], [2.927, 1.297, 22.145], [0.345, 4.296, 14.641], [8.178, 9.129, 23.248], [6.423, 2.73, 23.676], [6.426, 1.293, 22.15], [1.176, 3.88, 23.243], [8.174, 2.409, 21.862], [5.428, 2.25, 14.512], [2.927, 6.546, 22.145], [8.157, 2.557, 19.47], [4.685, 10.386, 21.662], [10.195, 6.498, 20.068], [2.927, 7.983, 23.67], [4.682, 5.137, 21.663], [4.677, 3.88, 23.245], [1.504, 0.965, 17.725], [2.983, 3.966, 19.433], [7.858, 5.644, 18.43], [8.177, 7.659, 21.859], [2.607, 6.432, 20.1], [4.28, 10.328, 17.517], [8.176, 5.133, 21.665], [5.112, 1.163, 16.364], [0.958, 4.914, 19.608], [0.75, 6.07, 13.512], [4.679, 7.661, 21.857], [9.924, 1.294, 22.148], [6.855, 6.715, 19.999], [8.366, 7.648, 18.06], [0.726, 3.633, 18.058], [4.622, 2.544, 17.768], [8.176, 10.384, 21.665], [0.908, 4.998, 16.474], [6.426, 5.17, 23.622], [0.709, 8.841, 17.654], [9.167, 4.23, 19.338], [3.353, 1.458, 19.931], [1.175, 10.386, 21.661], [7.946, 8.643, 19.729], [9.93, 7.982, 23.671], [4.354, 10.226, 19.492], [4.68, 9.13, 23.246], [1.174, 2.409, 21.854], [10.396, 0.065, 18.457], [2.979, 8.863, 19.479], [5.958, 9.017, 19.473], [9.842, 1.497, 19.953], [6.428, 6.544, 22.149], [4.677, 2.411, 21.856], [9.926, 6.545, 22.147], [6.427, 10.42, 23.624], [2.928, 10.423, 23.614], [9.191, 5.321, 16.691], [2.924, 2.732, 23.669], [6.956, 8.483, 11.893], [2.479, 2.646, 17.922], [2.58, 3.856, 16.323], [9.927, 2.732, 23.672], [6.157, 5.904, 17.466], [8.654, 4.213, 14.73], [1.266, 6.223, 18.07], [6.562, 4.039, 19.371], [6.909, 3.905, 11.354], [6.245, 1.539, 20.037], [2.381, 9.771, 16.345], [3.822, 3.962, 14.468], [8.133, 10.452, 18.627], [4.768, 6.868, 18.948], [7.358, 9.768, 9.852], [9.392, 7.976, 15.866], [8.901, 7.154, 11.889], [3.899, 0.354, 14.91], [6.793, 0.186, 16.244], [9.468, 0.082, 16.561], [2.691, 5.565, 13.002]]}, "structure_after_r2SCAN": {"cell_angstrom": [10.5, 10.5, 29.0], "elements": "Si Si Si O O O O O Si O O O O O O O O O Si O Si O O O Si O O O O O Si O Si O O Si Si O Si Si Si O O O Si O O O Si O O Si O Si Si O O O O O O O O Si O O O Si Si O Si Si Hf O O Hf Hf O Hf O O O O O O Hf O Hf O Hf Hf O O Hf Hf O O O O Hf O O Hf O O O O Hf Hf Hf O Hf O O O O O Hf O O O O O Hf O Hf Hf O Hf O O O Hf O Hf O O O O O Hf O O O La O O La O Na Na O La Na La Na O O O O", "tags": "1010001100100101101101001010101101011000111101100110110100011001010110001221222122211212222212121222111211211122111121211121212211112222212111211111111111111111", "positions_angstrom": [[6.149, 7.307, 11.166], [5.356, 6.507, 5.944], [5.333, 1.833, 9.349], [4.18, 5.397, 5.783], [1.628, 4.806, 5.711], [1.114, 8.47, 7.878], [5.239, 2.951, 10.441], [5.113, 4.608, 12.738], [8.049, 5.33, 6.156], [6.78, 2.412, 8.608], [2.752, 9.702, 11.694], [6.089, 2.103, 6.092], [2.906, 4.525, 8.007], [3.88, 1.395, 12.421], [0.042, 10.028, 6.079], [9.175, 2.437, 12.871], [4.79, 7.128, 12.018], [6.75, 5.894, 5.35], [2.87, 5.6, 9.243], [7.007, 5.97, 11.031], [1.043, 8.726, 6.286], [5.695, 8.034, 9.741], [2.514, 9.02, 5.726], [9.442, 9.755, 8.412], [0.791, 1.762, 9.584], [4.476, 9.098, 7.63], [0.775, 8.026, 12.643], [7.927, 3.803, 6.664], [0.389, 0.186, 12.592], [8.487, 1.21, 6.861], [0.317, 4.688, 10.41], [2.248, 1.183, 10.107], [0.017, 8.71, 9.036], [10.488, 4.953, 11.929], [3.513, 2.834, 6.07], [3.433, 0.555, 11.077], [9.613, 1.116, 12.09], [0.571, 7.324, 5.625], [4.574, 1.642, 6.443], [4.758, 7.742, 8.464], [5.068, 1.048, 13.51], [10.001, 1.374, 10.493], [4.866, 0.448, 10.235], [5.965, -0.244, 13.111], [0.358, 5.767, 6.064], [0.964, 3.341, 9.813], [0.614, 9.292, 10.365], [5.62, 6.753, 7.526], [9.351, 6.058, 8.59], [1.406, 5.808, 9.909], [9.324, 4.873, 9.676], [4.083, 9.208, 6.049], [3.912, 5.252, 10.411], [9.02, 0.973, 16.862], [9.804, 0.37, 7.283], [9.572, 7.441, 9.4], [4.896, 7.964, 5.324], [0.142, 5.61, 7.685], [4.504, 1.344, 8.048], [8.284, 0.145, 11.935], [9.274, 2.552, 17.268], [0.369, 1.413, 7.988], [4.37, 0.25, 5.625], [4.126, 5.626, 12.006], [9.456, 5.36, 5.329], [10.992, 9.392, 19.689], [3.315, 7.041, 8.63], [1.148, 9.392, 11.91], [7.451, 9.601, 12.924], [8.207, 6.273, 7.476], [3.06, 4.377, 6.384], [7.349, 2.369, 7.072], [5.836, 3.346, 19.603], [10.918, 5.411, 23.452], [7.421, 8.218, 23.507], [2.127, 8.153, 19.192], [2.171, 9.369, 23.076], [10.92, 10.661, 23.453], [9.168, 4.118, 23.081], [9.455, 6.17, 14.115], [2.17, 7.899, 21.686], [2.168, 5.374, 21.494], [3.918, 5.411, 23.447], [1.48, 6.912, 15.186], [8.279, 9.029, 14.13], [3.92, 1.535, 21.977], [0.94, 4.327, 14.619], [9.172, 9.368, 23.08], [7.416, 2.968, 23.508], [7.419, 1.532, 21.983], [2.169, 4.119, 23.075], [9.167, 2.647, 21.694], [6.058, 2.28, 13.88], [3.92, 6.785, 21.977], [9.18, 2.74, 19.354], [5.678, 10.624, 21.495], [11.166, 6.746, 19.882], [3.92, 8.221, 23.503], [5.675, 5.375, 21.496], [5.67, 4.119, 23.078], [2.476, 1.182, 17.592], [3.98, 4.224, 19.246], [8.882, 5.844, 18.496], [9.17, 7.898, 21.691], [3.59, 6.711, 19.927], [5.525, 10.619, 17.294], [9.169, 5.372, 21.497], [5.926, 1.552, 16.087], [1.983, 5.174, 19.457], [0.927, 6.089, 13.423], [5.672, 7.899, 21.689], [10.917, 1.533, 21.98], [7.816, 6.99, 19.898], [9.315, 7.899, 17.973], [1.672, 3.867, 17.968], [5.571, 2.862, 17.536], [9.169, 10.622, 21.498], [1.701, 5.221, 16.35], [7.419, 5.409, 23.454], [1.658, 9.073, 17.481], [10.192, 4.4, 19.334], [4.371, 1.709, 19.734], [2.168, 10.624, 21.493], [8.922, 8.933, 19.605], [10.923, 8.22, 23.504], [5.392, 10.492, 19.288], [5.673, 9.369, 23.078], [2.167, 2.648, 21.686], [11.323, 0.276, 18.192], [4.014, 9.122, 19.106], [6.954, 9.273, 19.34], [10.821, 1.655, 19.784], [7.421, 6.782, 21.981], [5.67, 2.649, 21.688], [10.919, 6.784, 21.979], [7.42, 10.659, 23.456], [3.921, 10.661, 23.446], [10.11, 5.48, 16.775], [3.918, 2.971, 23.501], [7.16, 8.429, 11.778], [3.392, 2.906, 17.738], [3.351, 3.999, 16.074], [10.92, 2.97, 23.505], [7.23, 6.103, 17.4], [9.27, 4.077, 15.066], [2.26, 6.458, 17.88], [7.577, 4.246, 19.25], [6.884, 3.71, 11.798], [7.216, 1.761, 19.86], [3.427, 9.897, 16.425], [3.29, 3.483, 13.863], [9.013, 10.758, 18.352], [5.754, 7.112, 18.771], [7.437, 9.777, 9.858], [9.921, 8.064, 15.722], [8.918, 6.944, 12.03], [4.372, 0.81, 14.952], [7.797, 1.019, 15.839], [10.348, 0.252, 16.283], [2.719, 5.571, 12.737]]}, "run_times": ["melt and quench of 2 cells with the learned potential PET-MAD, 64 runs (160 atoms): 2,275 to 6,032 s each on 4 vCPUs (AMD EPYC, Intel Xeon).", "r²SCAN relaxation, 125 runs (160 atoms): 146 to 963 s each on 16 vCPUs (AMD EPYC, Intel Xeon).", "HSE06 single point, 4 runs (160 atoms): 442 to 851 s each on 16 vCPUs (AMD EPYC, Intel Xeon)."]}